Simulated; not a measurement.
{"formula": "W2TeS3", "space_group": "P-6m2", "property": "spin–orbit splittings at the band edges", "method": {"name": "r²SCAN with spin–orbit coupling", "program": "dft", "known_error": "In our tests on 11 semiconductors with no atom heavier than tellurium, r²SCAN's split-off energies were typically 5% under the measured ones (in Carrier and Wei, arXiv:cond-mat/0403409), while its gaps are usually too narrow, and its spin splittings have had only one test against measurement (Sakano et al., arXiv:1205.3005)."}, "notes": ["The bands, and so the gap, were made self-consistent with spin–orbit coupling, with no atom moved."], "caution": "The crystal's structure or ground state is in some doubt; see the notes after the results.", "values": {"r²SCAN_gap_without_the_coupling_eV": 0.08, "r²SCAN_gap_with_the_coupling_eV": 0.0}, "structure": {"cell": {"a": 3.251, "c": 25.922}, "sites": [["W", "1a", 0, 0, 0], ["W", "1b", 0, 0, 0.5], ["W", "2h", "1/3", "2/3", 0.2385], ["Te", "2h", "1/3", "2/3", 0.4259], ["S", "2g", 0, 0, 0.1793], ["S", "2g", 0, 0, 0.2978], ["S", "2h", "1/3", "2/3", 0.0593]], "relaxed_in": "r²SCAN+rVV10", "starting_structure": "a calculated one from the Alexandria database"}, "ground_state": {"method": "r²SCAN+rVV10", "program": "dft", "energy_above_hull_meV_per_atom": 74, "magnetic_order": "none"}, "notes_on_the_results": {"notes": ["With the coupling any gap is under 0.05 eV in this functional, so there are no band edges to tell of.", "HSE06 with the coupling keeps a gap, of 0.24 eV.", "The remaining notes are on the crystal's structure and ground state.", "Learned potentials relaxed some other structures of this formula and put them higher, and DFT didn't calculate them, so one may still be lower.", "In r²SCAN+rVV10, a gap as narrow as this crystal's is often half the real one, or less.", "Spin–orbit coupling takes the ground state's density of states at the Fermi level from 0.00 to 0.02 per eV per atom."]}, "run_times": {"this_property": ["r²SCAN single point, 3 runs (12 atoms): from 9 s (49 k-points) to 32 s (450 k-points) on 4 vCPUs (AMD EPYC), summing to 62 s.", "r²SCAN single point with band energies (12 atoms, 288 k-points, bands at 108 k-points): 18 s on 16 vCPUs (AMD EPYC).", "r²SCAN single point with band energies (12 atoms, 288 k-points, bands at 16 k-points): 26 s on 4 vCPUs (AMD EPYC).", "r²SCAN+SOC single point with band energies (12 atoms, 200 k-points, with a search for the band edges over many further k-points): 32 s on 16 vCPUs (AMD EPYC).", "Together these used 19 vCPU-minutes."]}}